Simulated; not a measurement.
{"formula": "YAgSb2", "space_group": "P4/nmm", "property": "electric field gradients and quadrupole couplings", "method": {"name": "r²SCAN", "program": "dft", "known_error": "In our tests on 74 crystals, 83 quadrupole couplings of various elements lay typically 10% from the measured ones, and within 25% four times in five, though small ones can be far off."}, "notes": ["The gradients are for atoms at rest. Vzz is the tensor's principal value of largest size. A coupling is the size of eQVzz/h, for the isotope's tabulated quadrupole moment Q (Stone, IAEA, INDC(NDS)-0833, 2021). A site's number counts its element's sites in the structure's order.", "Spin–orbit coupling is left out, which can move the gradients at and beside Sb. In our tests it moved some heavy elements' by next to nothing, and Bi's in Bi₂Se₃ by over half."], "caution": "Some of these results are doubtful; see the notes after them.", "structure": {"origin_choice": 2, "cell": {"a": 4.289, "c": 10.706}, "sites": [["Y", "2c", 0.25, 0.25, 0.2676], ["Ag", "2a", 0.75, 0.25, 0], ["Sb", "2b", 0.75, 0.25, 0.5], ["Sb", "2c", 0.25, 0.25, 0.8197]], "relaxed_in": "r²SCAN", "starting_structure": "a calculated one from the Materials Project"}, "values": {"sites": {"Y": {"Vzz_1e21_V_per_m2": 2.26, "asymmetry": 0.0}, "Ag": {"Vzz_1e21_V_per_m2": null}, "Sb1": {"Vzz_1e21_V_per_m2": -37.2, "asymmetry": 0.0, "Vzz_axis": "along c", "isotope": "121Sb", "quadrupole_coupling_size_MHz": 489, "highest_NQR_line_MHz": 147}, "Sb2": {"Vzz_1e21_V_per_m2": 12.9, "asymmetry": 0.0, "Vzz_axis": "along c", "isotope": "121Sb", "quadrupole_coupling_size_MHz": 169, "highest_NQR_line_MHz": 50.8}}}, "ground_state": {"method": "r²SCAN", "program": "dft", "energy_above_hull_meV_per_atom": 0, "magnetic_order": "none"}, "notes_on_the_results": {"notes": ["In 10²¹ V/m², Vzz comes out as +0.14 (asymmetry 0.00) at Ag. That isn't given as a value, since it changes much with the k-points.", "By Löwdin's projections, Sb1's p orbital along the axis of Vzz holds 1.40 electrons, and the two across it 1.01 each on average; Sb2's p orbital along the axis of Vzz holds 1.29 electrons, and the two across it 1.35 each on average. These counts move charge from anions to cations, so they compare only between sites with like neighbours, and to about 0.03 electron. They can explain a change of tens of percent in a gradient, but no smaller one.", "At Y, a coarser mesh of k-points may change the gradient by up to a quarter, or by 0.04 × 10²¹ V/m² where it is small."]}, "run_times": {"this_property": ["r²SCAN single point with electric field gradients (8 atoms, 1,960 k-points): 6 s on 16 vCPUs (AMD EPYC).", "r²SCAN single point with electric field gradients (8 atoms, 968 k-points): 22 s on 4 vCPUs (AMD EPYC).", "r²SCAN single point (8 atoms, 432 k-points): 13 s on 4 vCPUs (AMD EPYC).", "Together these used 3.9 vCPU-minutes."]}}